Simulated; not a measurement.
{"formula": "Ba(N3)2", "space_group": "P2_1/m", "property": "Seebeck coefficient against doping and temperature", "of": {"carriers": "electrons"}, "method": {"name": "Boltzmann equation at a constant relaxation time, on r²SCAN's bands with spin–orbit coupling", "program": "The DFT code and BoltzTraP2 26.3.1", "known_error": "In our only tests with gaps over 1 eV in r²SCAN, on three oxides and TiCoSb, whose gaps reach 2.2 eV, it fell short of all 14 measured coefficients, typically by a third. Our checks add no k-points between the lines that a note describes, so a value can occasionally be off by several times what they show, above all where many bands cross near an edge, as in a supercell."}, "notes": ["Each mass is that of one parabolic band with as many electrons and the same conductivity or Seebeck coefficient.", "While one sign of carrier conducts, the coefficient depends on how the relaxation time changes with energy, and not on its length. The second set of values has scattering in proportion to the density of states, which in doped crystals missed measurements by more, nearly always falling short, and sometimes had the wrong sign.", "The highest power factor is sought among the dopings of 10¹⁷ to 10²¹ per cm³ that give the coefficient the carriers' own sign, and leave the Fermi level within 0.5 eV of the gap.", "Doping only moves the Fermi level in the static crystal's bands, which is crude at 10²¹ per cm³. Phonon drag and polarons are left out, and whether the crystal can be so doped or so heated isn't calculated.", "The remaining notes are on the crystal's structure and ground state.", "r²SCAN makes azides too stable beside N₂. So an azide can seem stable though the real one would release energy by giving off N₂.", "The gap in r²SCAN is typically 20 to 30% too narrow, by our tests."], "caution": "Some of these results are doubtful; see the notes after them.", "structure": {"cell": {"a": 5.451, "b": 4.389, "c": 9.632, "beta": 99.26}, "sites": [["Ba", "2e", 0.1723, 0.25, 0.2174], ["N", "2e", 0.1384, 0.25, 0.9033], ["N", "2e", 0.3506, 0.25, 0.8923], ["N", "2e", 0.5613, 0.25, 0.8838], ["N", "2e", 0.709, 0.25, 0.3342], ["N", "2e", 0.7423, 0.25, 0.4576], ["N", "2e", 0.7752, 0.25, 0.5813]], "relaxed_in": "r²SCAN", "starting_structure": "a measured one from the Crystallography Open Database"}, "values": {"net_doping_per_cm3": [1e+18, 1e+19, 1e+20, 1e+21], "seebeck_coefficient_microvolt_per_K": {"300 K": [-562, -364, -174, -33], "600 K": [-635, -437, -241, -81], "900 K": [-686, -488, -292, -123]}, "seebeck_coefficient_with_scattering_by_density_of_states_microvolt_per_K": {"300 K": [-527, -331, -154, -12], "600 K": [-610, -412, -218, -26], "900 K": [-647, -448, -251, -54]}, "seebeck_coefficient_by_axis_microvolt_per_K": {"best conducting": {"300 K": [-562, -365, -174, -30], "600 K": [-633, -435, -238, -69], "900 K": [-678, -480, -283, -107]}, "second": {"300 K": [-568, -370, -178, -35], "600 K": [-640, -442, -245, -84], "900 K": [-691, -493, -297, -128]}, "third": {"300 K": [-480, -282, -83, -180], "600 K": [-605, -409, -238, -273], "900 K": [-799, -602, -423, -278]}}, "conductivity_over_relaxation_time_1e18_per_ohm_m_s": {"300 K": [0.02, 0.2, 2.0, 17], "600 K": [0.019, 0.19, 1.8, 15], "900 K": [0.017, 0.17, 1.6, 13]}, "conductivity_over_relaxation_time_by_axis_1e18_per_ohm_m_s": {"best conducting": {"300 K": [0.035, 0.35, 3.4, 28], "600 K": [0.033, 0.32, 3.2, 26], "900 K": [0.028, 0.28, 2.8, 22]}, "second": {"300 K": [0.023, 0.23, 2.3, 21], "600 K": [0.022, 0.22, 2.2, 19], "900 K": [0.02, 0.2, 2.0, 17]}, "third": {"300 K": [0.002, 0.019, 0.12, 0.47], "600 K": [0.001, 0.0098, 0.083, 1.1], "900 K": [0.0011, 0.011, 0.11, 1.6]}}, "fermi_level_above_the_conduction_band_bottom_eV": {"300 K": [-0.11, -0.04, 0.03, 0.23], "600 K": [-0.26, -0.14, -0.01, 0.21], "900 K": [-0.44, -0.26, -0.08, 0.17]}, "conductivity_mass_in_electron_masses": {"300 K": [1.4, 1.4, 1.4, 1.7], "600 K": [1.5, 1.5, 1.5, 1.8], "900 K": [1.7, 1.7, 1.7, 2.1]}, "seebeck_mass_in_electron_masses": {"300 K": [1.7, 1.7, 1.6, 1.1], "600 K": [1.5, 1.5, 1.5, 1.4], "900 K": [1.5, 1.5, 1.5, 1.6]}, "highest_power_factor_over_relaxation_time_1e10_W_per_m_K2_s": {"300 K": 5.9, "600 K": 12, "900 K": 21}, "doping_at_that_power_factor_per_cm3": {"300 K": 1e+20, "600 K": 3e+20, "900 K": 6e+20}, "seebeck_coefficient_at_that_power_factor_microvolt_per_K": {"300 K": -159, "600 K": -163, "900 K": -150}, "gap_of_these_bands_eV": 4.26}, "ground_state": {"method": "r²SCAN", "program": "dft", "energy_above_hull_meV_per_atom": 65, "magnetic_order": "none"}, "notes_on_the_results": {"notes": ["The bands have a gap of 4.26 eV, against a gap of 4.26 eV without spin–orbit coupling.", "Within 0.3 eV of their bottom, the conduction bands have minima at Γ (one valley) and at Γ (one valley, 0.29 eV higher).", "The sums count the calculated bands' states within 1.2 eV of the band edges, with BoltzTraP2's limit on the Fermi function's argument (fd._FD_XMAX) set to 60. For the second set, our script finds the mean squared velocity at each energy in bins of 0.005 meV, on up to eight randomly shifted k-meshes.", "BoltzTraP2 interpolated the bands from 327 k-points that symmetry leaves distinct, and misses further points near the edges by about 1 meV. The crystal's lattice planes lie up to 9.5 Å apart, so each k-point near a band edge was put on a line of 12 across the zone, at right angles to those planes. As a check, the sums were repeated with lines of half as many, and with a Fourier series that is smoother from one line to the next, each time with other random shifts. That changes the given tables of Seebeck coefficients and conductivities by 2% or less, with a coefficient's size taken as at least 86 μV/K and at most 500.", "The values without an axis are for grains of all orientations side by side. In so low a symmetry the axes are the conductivity's principal ones, which are found anew at each doping and temperature. It can conduct under 5% as well along the third as it does at best, so the coefficient there is of little use."]}, "run_times": {"this_property": ["r²SCAN+SOC single point with band energies, 3 runs (14 atoms, 48 k-points): from 12 s (bands at 82 k-points) to 69 s (bands at 219 k-points) on 16 vCPUs, summing to 97 s.", "BoltzTraP2, band interpolation and Boltzmann transport, 3 runs (14 atoms, 14 bands): from 21 s (168 irreducible k-points) to 24 s (327 irreducible k-points) on 4 vCPUs (AMD EPYC), summing to 67 s.", "BoltzTraP2, band interpolation and search for valleys (14 atoms, 14 bands, 114 irreducible k-points): 2 s on 4 vCPUs (AMD EPYC).", "Together these used 30 vCPU-minutes."]}}